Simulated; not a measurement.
{"formula": "La2Hf2O7", "space_group": "P2_1", "property": "effective masses", "method": {"name": "r²SCAN without spin–orbit coupling or phonons, as the bare bands' conductivity masses, averaged over each edge's carriers at 300 K", "program": "The DFT code and BoltzTraP2 26.3.1"}, "notes": ["A carrier's mass is the harmonic mean over directions.", "The distance to the next band is the least at one k-point, among the states within 0.1 eV of the edge.", "Values are capped at 50 mₑ. A heavier mass is only rough, and the interpolation's noise can make it far too light.", "Coordinates of k are in the reciprocal axes of the conventional cell.", "The remaining notes are on the crystal's structure and ground state.", "The gap in r²SCAN is typically 20 to 30% too narrow, by our tests."], "caution": "Some of these results are doubtful; see the notes after them.", "values": {"electron_mass_mₑ": 4.9, "electron_masses_by_direction_mₑ": {"along a": 1.9, "along b": 11, "normal to the ab plane": "over 50"}, "electron_density_of_states_mass_mₑ": 5.9, "effective_density_of_conduction_states_at_300_K_per_cm3": 3.6e+20, "conduction_bottom_at": "Γ", "distance_to_the_next_conduction_band_eV": 0.0, "hole_mass_mₑ": 10, "hole_masses_by_direction_mₑ": {"along b": 8.8, "at 17° from [101]": 9.3, "at 12° from [10−1]": 13}, "hole_density_of_states_mass_mₑ": 9.4, "effective_density_of_valence_states_at_300_K_per_cm3": 7.2e+20, "valence_top_at": "near k = (0, 0.17, 0)", "distance_to_the_next_valence_band_eV": 0.0}, "structure": {"cell": {"a": 8.038, "b": 5.726, "c": 13.765, "beta": 98.4}, "sites": [["La", "2a", 0.1425, 0, 0.069], ["La", "2a", 0.2278, 0.4459, 0.4052], ["La", "2a", 0.2815, 0.9353, 0.6204], ["La", "2a", 0.3566, 0.441, 0.9014], ["Hf", "2a", 0.0294, 0.4462, 0.6141], ["Hf", "2a", 0.0769, 0.9481, 0.8173], ["Hf", "2a", 0.4163, 0.4544, 0.1792], ["Hf", "2a", 0.4729, 0.9464, 0.3836], ["O", "2a", 0.0165, 0.1322, 0.6816], ["O", "2a", 0.0485, 0.7262, 0.5167], ["O", "2a", 0.0852, 0.2183, 0.9137], ["O", "2a", 0.1184, 0.6634, 0.7219], ["O", "2a", 0.1283, 0.7259, 0.9295], ["O", "2a", 0.1753, 0.3622, 0.1986], ["O", "2a", 0.2245, 0.0196, 0.3953], ["O", "2a", 0.2712, 0.3574, 0.5849], ["O", "2a", 0.3255, 0.0446, 0.802], ["O", "2a", 0.3774, 0.7514, 0.1067], ["O", "2a", 0.4078, 0.2444, 0.0595], ["O", "2a", 0.4293, 0.6257, 0.3206], ["O", "2a", 0.461, 0.7261, 0.5182], ["O", "2a", 0.4924, 0.6596, 0.7255]], "relaxed_in": "r²SCAN", "starting_structure": "a calculated one from the Materials Project"}, "ground_state": {"method": "r²SCAN", "program": "dft", "energy_above_hull_meV_per_atom": 40, "magnetic_order": "none"}, "notes_on_the_results": {"notes": ["Electrons, whose edge lies at Γ: 1.94 mₑ along a, 11.2 along b and 110 normal to the ab plane, with a harmonic mean of 4.90. Their density-of-states mass, with all bands and valleys, is 5.92 mₑ. At the edge's own wavevector, the next band lies 0.04 eV higher. Among the states within 0.1 eV of the edge, that vertical distance falls to zero.", "HSE06 puts the conduction bottom at zone-boundary point k = (0, 0, 0.5), so the electrons' masses may differ from these.", "HSE06 puts the valence top at zone-boundary point k = (0, 0, 0.5), so the holes' masses may differ from these.", "The remaining notes are on the crystal's structure and ground state.", "The crystal lies 40 meV per atom above another structure of this formula, one from the Materials Project in space group Fd-3m."], "on_the_method": {"known_error": "We have no test on bands as narrow as its electrons' and holes', whose masses depend strongly on the functional, and whose real carriers often hop as small polarons."}}, "run_times": {"this_property": ["r²SCAN single point with band energies, 6 runs (44 atoms, 18 k-points): from 15 s (bands at 1 k-point) to 5.5 min (bands at 320 k-points) on 16 vCPUs (AMD EPYC), summing to 19 min.", "BoltzTraP2, band interpolation and Boltzmann transport (44 atoms, 22 bands, 396 irreducible k-points): 7 s on 4 vCPUs (AMD EPYC).", "Together these used 5.1 vCPU-hours."]}}